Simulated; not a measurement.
{"material": "amorphous Sn₀.₈Ta₀.₂O₂.₁ on GaN", "family": "amorphous insulators on GaN and silicon carbide", "design": {"channel": "GaN", "host": "Sn", "guest": "Ta", "share": 0.2, "nitrogen": 0}, "what": "one cell of amorphous Sn₀.₈Ta₀.₂O₂.₁", "formula": "Sn24Ta6O63", "method": "Quenched from the melt with the learned potential PET-MAD, which also gave the vibrations, and relaxed with its cell in r²SCAN (our DFT code). The gap with vibrations is from one snapshot, so its difference from the gap at rest is noisy. A gap is at Γ. It passes over one filled level for every 20 anions, and up to as many empty ones that are spread over fewer than ten atoms. The optical permittivity is from r²SCAN in VASP.", "check_against_measurements": {"summary": "Barriers for holes were compared with 18 photoemission values from three groups, mostly of simple oxides on GaN. A change of insulator within one group's values was 0.63 eV off, against 1.03 eV for predicting no change, but among the metal oxides alone it was hardly better than predicting no change. Barriers for electrons failed the same check (1.6 eV off, no better than no change), and oxynitrides, the interface's own dipole and the other properties are unchecked.", "properties": {"barrier for holes": {"bar": "missed, with an error in a change of 0.63 eV, where 0.5 was allowed and predicting no change gives 1.03", "least_change_taken_as_resolved": "0.65 eV"}}, "failed": {"barrier for electrons": "an error in a change of 1.63 eV, against a bar of 0.50 and 1.60 for predicting no change"}}, "known_limit": "Against 12 measured cases on GaN and SiC, ten of this method's conduction edges were within about 0.8 eV, as often high as low. MgO's was about 3 eV too low, and that of an oxide of Al and Ti 1.5 eV too high. So a change in the barrier for electrons between insulators was no better than predicting none.", "caveats": ["By our own rule, a cell is partly crystallised if its cations' strongest Bragg peak is over half a perfect crystal's. Glassy ones have 0.15 to 0.4 of it, and some lie between.", "The hybrid's gaps of these glasses can miss those of real films by about 2 eV either way. Silica's is 9.9 eV against a measured 8.9 (Afanas'ev and Stesmans, 2000), and MgO's barriers on GaN are 2.3 eV for holes and 0.1 for electrons, against a measured 1.2 and 2.8 (Supardan and colleagues, 2019)."], "quench_ps": 14.4, "partly_crystallised": false, "density_g_cm3": 6.173, "optical_permittivity_zz": 3.825, "gap_ev": {"r2scan": 2.359, "hse06": 3.399, "dielectric_dependent_pbe0": 4.248, "dielectric_dependent_pbe0_with_vibrations": 3.916}, "cations": {"Sn": {"anions_around": 5.375, "median_bond_angstrom": 2.047}, "Ta": {"anions_around": 6.0, "median_bond_angstrom": 1.973}}, "largest_force_left_ev_angstrom": 0.038, "structure_from_learned_potential": {"lattice_angstrom": [[11.036, 0.0, 0.0], [0.0, 11.036, 0.0], [0.0, 0.0, 11.036]], "sites_fractional": [["O", 0.2759, 0.9744, 0.2413], ["O", 0.5122, 0.5142, 0.8063], ["O", 0.7263, 0.5772, 0.1719], ["Sn", 0.6845, 0.1123, 0.9392], ["Sn", 0.9357, 0.7123, 0.7626], ["Sn", 0.6169, 0.1619, 0.2601], ["O", 0.6116, 0.8532, 0.5368], ["O", 0.89, 0.3742, 0.1684], ["Sn", 0.8934, 0.3978, 0.3546], ["O", 0.0263, 0.2073, 0.0253], ["O", 0.1416, 0.4038, 0.1082], ["Ta", 0.692, 0.5275, 0.7566], ["Sn", 0.4058, 0.1705, 0.0267], ["Sn", 0.311, 0.1101, 0.3515], ["O", 0.3912, 0.9963, 0.4924], ["O", 0.7982, 0.7852, 0.1035], ["O", 0.4287, 0.3686, 0.0215], ["Sn", 0.3803, 0.89, 0.6515], ["O", 0.4827, 0.1751, 0.3864], ["O", 0.2676, 0.7804, 0.887], ["Sn", 0.6752, 0.6836, 0.0212], ["O", 0.9781, 0.6022, 0.0732], ["O", 0.352, 0.0066, 0.9812], ["O", 0.2398, 0.4969, 0.5662], ["O", 0.7082, 0.3639, 0.7126], ["O", 0.5514, 0.657, 0.3531], ["O", 0.5097, 0.4364, 0.5041], ["Sn", 0.4152, 0.3574, 0.8313], ["O", 0.1425, 0.0537, 0.4293], ["O", 0.2731, 0.5839, 0.0459], ["O", 0.3284, 0.2209, 0.1873], ["O", 0.9245, 0.8575, 0.8791], ["O", 0.6263, 0.9947, 0.3394], ["O", 0.0452, 0.843, 0.6769], ["O", 0.3812, 0.3059, 0.6616], ["Sn", 0.8958, 0.67, 0.233], ["Sn", 0.3123, 0.4121, 0.1538], ["Sn", 0.1026, 0.2336, 0.8626], ["O", 0.2799, 0.2359, 0.8961], ["O", 0.4999, 0.6845, 0.0279], ["O", 0.0832, 0.6292, 0.8447], ["Ta", 0.3511, 0.3829, 0.5163], ["O", 0.282, 0.498, 0.8226], ["Sn", 0.9325, 0.905, 0.0562], ["Ta", 0.223, 0.9401, 0.9006], ["O", 0.7705, 0.2521, 0.0211], ["O", 0.6722, 0.1492, 0.5401], ["O", 0.9373, 0.1037, 0.5921], ["O", 0.7375, 0.476, 0.4006], ["O", 0.8297, 0.7577, 0.378], ["O", 0.6544, 0.9412, 0.906], ["Sn", 0.0628, 0.2063, 0.4966], ["Sn", 0.6842, 0.7069, 0.4582], ["O", 0.8627, 0.5498, 0.7657], ["O", 0.8038, 0.1206, 0.7854], ["O", 0.701, 0.5077, 0.947], ["O", 0.6731, 0.6208, 0.6168], ["O", 0.9833, 0.549, 0.3328], ["O", 0.1091, 0.7837, 0.3867], ["O", 0.2447, 0.2599, 0.4439], ["O", 0.7864, 0.1998, 0.2814], ["Sn", 0.7304, 0.4105, 0.0921], ["O", 0.2608, 0.9859, 0.7361], ["O", 0.108, 0.941, 0.0255], ["Sn", 0.1317, 0.7435, 0.5503], ["O", 0.914, 0.3278, 0.5283], ["O", 0.3786, 0.4489, 0.3155], ["O", 0.985, 0.0404, 0.2149], ["O", 0.0115, 0.2577, 0.3242], ["O", 0.5263, 0.2079, 0.8818], ["O", 0.0708, 0.0612, 0.8256], ["Ta", 0.567, 0.0235, 0.4952], ["O", 0.1053, 0.2964, 0.6777], ["Sn", 0.9324, 0.9849, 0.734], ["O", 0.566, 0.1106, 0.0967], ["Ta", 0.1091, 0.5359, 0.9992], ["O", 0.5328, 0.994, 0.6814], ["O", 0.4746, 0.7716, 0.763], ["O", 0.0115, 0.8071, 0.1879], ["O", 0.0308, 0.6102, 0.6157], ["Sn", 0.5662, 0.4813, 0.339], ["Sn", 0.7983, 0.23, 0.6336], ["Ta", 0.9161, 0.1874, 0.1508], ["Sn", 0.6404, 0.8547, 0.7496], ["O", 0.3016, 0.7448, 0.5884], ["Sn", 0.1089, 0.9294, 0.2864], ["O", 0.8121, 0.8514, 0.6773], ["O", 0.5984, 0.3519, 0.2107], ["O", 0.0567, 0.409, 0.8759], ["O", 0.7036, 0.7049, 0.8408], ["Sn", 0.3914, 0.6473, 0.8899], ["O", 0.8277, 0.0513, 0.0555], ["Sn", 0.1253, 0.4849, 0.7141]]}, "structure_after_r2scan": {"lattice_angstrom": [[11.0, 0.259, 0.168], [0.259, 11.051, -0.051], [0.168, -0.051, 10.946]], "sites_fractional": [["O", 0.2815, 0.9747, 0.236], ["O", 0.5043, 0.5147, 0.8143], ["O", 0.7327, 0.586, 0.1726], ["Sn", 0.6857, 0.1182, 0.9463], ["Sn", 0.9333, 0.713, 0.7575], ["Sn", 0.6015, 0.1868, 0.2647], ["O", 0.635, 0.8534, 0.5157], ["O", 0.8871, 0.3768, 0.1722], ["Sn", 0.8893, 0.4017, 0.3578], ["O", 0.0261, 0.2051, 0.0328], ["O", 0.1467, 0.4024, 0.0957], ["Ta", 0.6937, 0.5284, 0.7618], ["Sn", 0.4017, 0.1644, 0.0212], ["Sn", 0.3103, 0.1055, 0.3524], ["O", 0.4, 0.9935, 0.4884], ["O", 0.8046, 0.791, 0.1081], ["O", 0.4256, 0.3598, 0.0201], ["Sn", 0.3843, 0.8825, 0.6481], ["O", 0.462, 0.2054, 0.3929], ["O", 0.2605, 0.7766, 0.8913], ["Sn", 0.6797, 0.6961, 0.0309], ["O", 0.9866, 0.6032, 0.0659], ["O", 0.3557, 0.9999, 0.9759], ["O", 0.2458, 0.4798, 0.5635], ["O", 0.705, 0.3649, 0.7157], ["O", 0.5489, 0.6732, 0.3626], ["O", 0.5117, 0.4301, 0.4985], ["Sn", 0.4111, 0.355, 0.8312], ["O", 0.1423, 0.0473, 0.4295], ["O", 0.2814, 0.5813, 0.0405], ["O", 0.3247, 0.2176, 0.1872], ["O", 0.9349, 0.858, 0.8811], ["O", 0.6089, 0.0148, 0.323], ["O", 0.044, 0.8385, 0.6659], ["O", 0.3916, 0.2941, 0.6609], ["Sn", 0.9095, 0.6687, 0.229], ["Sn", 0.31, 0.4068, 0.1572], ["Sn", 0.0982, 0.2328, 0.8651], ["O", 0.2764, 0.2294, 0.8937], ["O", 0.5039, 0.6977, 0.0375], ["O", 0.0799, 0.6265, 0.8328], ["Ta", 0.3608, 0.3605, 0.5111], ["O", 0.2666, 0.4824, 0.8253], ["Sn", 0.9357, 0.907, 0.061], ["Ta", 0.2231, 0.9408, 0.9016], ["O", 0.7699, 0.2583, 0.022], ["O", 0.6695, 0.1409, 0.5406], ["O", 0.9359, 0.0999, 0.5914], ["O", 0.7309, 0.4963, 0.4012], ["O", 0.8381, 0.7535, 0.3773], ["O", 0.6521, 0.9468, 0.9206], ["Sn", 0.0587, 0.2032, 0.4971], ["Sn", 0.6984, 0.6871, 0.4571], ["O", 0.8629, 0.5491, 0.7527], ["O", 0.7996, 0.1185, 0.7873], ["O", 0.6996, 0.5149, 0.9482], ["O", 0.6648, 0.6277, 0.6261], ["O", 0.9881, 0.542, 0.3321], ["O", 0.138, 0.7787, 0.3787], ["O", 0.2334, 0.2555, 0.4442], ["O", 0.7726, 0.2136, 0.2855], ["Sn", 0.7318, 0.4191, 0.0932], ["O", 0.2579, 0.9794, 0.7331], ["O", 0.11, 0.9502, 0.0329], ["Sn", 0.1422, 0.7338, 0.5439], ["O", 0.9022, 0.3261, 0.5292], ["O", 0.3688, 0.4589, 0.315], ["O", 0.977, 0.0348, 0.2238], ["O", 0.0045, 0.2518, 0.3232], ["O", 0.5264, 0.2014, 0.8751], ["O", 0.0669, 0.0612, 0.8282], ["Ta", 0.5773, 0.0101, 0.4898], ["O", 0.0983, 0.2884, 0.6747], ["Sn", 0.9354, 0.983, 0.7351], ["O", 0.563, 0.126, 0.1], ["Ta", 0.1207, 0.5344, 0.985], ["O", 0.5316, 0.983, 0.6805], ["O", 0.4772, 0.7732, 0.7727], ["O", 0.0222, 0.8036, 0.1862], ["O", 0.0342, 0.6068, 0.6039], ["Sn", 0.5508, 0.5003, 0.3388], ["Sn", 0.7899, 0.2232, 0.6328], ["Ta", 0.9128, 0.1872, 0.1586], ["Sn", 0.6396, 0.8587, 0.7661], ["O", 0.3105, 0.7368, 0.5894], ["Sn", 0.1158, 0.9264, 0.2819], ["O", 0.8106, 0.8547, 0.6847], ["O", 0.5913, 0.3729, 0.2091], ["O", 0.0472, 0.4077, 0.8743], ["O", 0.7122, 0.7098, 0.8491], ["Sn", 0.3985, 0.6528, 0.9024], ["O", 0.8275, 0.0557, 0.0602], ["Sn", 0.1217, 0.4753, 0.7064]]}, "run_times": ["r²SCAN and HSE06 on the channel's crystal in our DFT code (4 atoms): 11 s on 16 vCPUs (Intel Xeon).", "melt, quench and vibrations of the glass with PET-MAD, 6 runs (93 atoms): 1,549 to 2,548 s each on 4 vCPUs (AMD EPYC).", "r²SCAN relaxation of the glass in our DFT code, 6 runs (93 atoms): 180 to 453 s each on 16 vCPUs (AMD EPYC, Intel Xeon).", "levels of the glass in our DFT code, once with HSE06 and twice with dielectric-dependent PBE0, 6 runs (93 atoms): 226 to 415 s each on 16 vCPUs (AMD EPYC, Intel Xeon).", "melt and quench of the insulator on the channel with PET-MAD, 10 runs (301 atoms): 1,029 to 1,994 s each on 16 vCPUs (AMD EPYC, Intel Xeon).", "r²SCAN relaxation of the stack in our DFT code, 10 runs (391 atoms): 469 to 1,526 s each on 16 vCPUs (AMD EPYC, Intel Xeon)."]}